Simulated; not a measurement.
{"formula": "BaSn2O3", "space_group": "C2/c", "property": "point defect", "of": {"defect": "Sn on Ba's site"}, "method": {"name": "r²SCAN supercell at one k-point, searched from several starting structures in PBEsol, relaxed in VASP, given its energies by single points in our DFT code, corrected for its size, and set against HSE06's band edges", "program": "VASP 6.6.1 for the supercells' structures, with our DFT code for their energies, our DFT code for the band edges and the permittivity, and pydefect 0.10.1 for the correction", "known_error": "This sort of defect wasn't checked systematically, but donors' levels deeper than 0.1 eV were 0.4 eV from measured ones on average, and anion vacancies' 0.6 eV; formation energies were 0.5 eV off for Schottky and Frenkel pairs, nearly all in halides, and a like calculation of neutral oxygen vacancies was 0.8 eV off. All those tests but the oxygen vacancies' had VASP's energies for the supercells, and not our DFT code's. The cells weren't relaxed again in our DFT code, which would usually change the energies only slightly."}, "notes": ["Charges from +2 to 0 were calculated, in a supercell of 48 atoms whose images lie 10.2 Å apart. There, at one mean-value k-point, away from Γ, VASP relaxed ten defect structures with PBEsol, and then, with r²SCAN, the best at each charge that the defect held. A relaxation stops, often at its first step in the second functional, once it is predicted to gain under 4 meV more in the first or 8 meV in the second, and that gain is counted. One that runs out of steps may have up to 50 meV left. The size correction (after Kumagai and Oba) uses a static permittivity of 11 to 32 by axis.", "Only the nearest neighbours are listed, so longer bonds may be left out.", "The remaining notes are on the crystal's structure and ground state.", "The gap in r²SCAN is typically 20 to 30% too narrow, by our tests."], "caution": "Some of these results are doubtful; see the notes after them.", "values": {"host_band_gap_eV": 1.73, "stable_charges": [0], "further_charges_may_be_stable": true, "transition_levels": [], "formation_energy_with_fermi_level_at_valence_band_top_eV": {"0": 0.84}, "formation_energy_with_fermi_level_in_mid_gap_eV": 0.84, "growth_for_these_energies": {"favours_the_defect": "most", "chemical_potentials_from_elements_at_0_K_eV": {"Sn": 0.0, "Ba": -3.9}, "in_equilibrium_with": ["the phases into which the crystal would decompose, in its place", "elemental Sn", "solid BaSnO₃ from the Materials Project", "solid SnO₂ from the Materials Project"]}, "opposite_growth": {"chemical_potentials_from_elements_at_0_K_eV": {"Sn": 0.0, "Ba": -2.84}, "in_equilibrium_with": ["the phases into which the crystal would decompose, in its place", "elemental Sn", "solid BaSnO₃ from the Materials Project", "solid Ba₄Sn₃O₁₀ (structure by analogy)"], "adds_to_formation_energy_eV": 1.07}}, "structure": {"cell": {"a": 5.69, "b": 10.822, "c": 8.15, "beta": 90.79}, "sites": [["Ba", "4e", 0, 0.0126, 0.25], ["Sn", "8f", 0.0063, 0.3238, 0.5065], ["O", "4e", 0, 0.6283, 0.25], ["O", "8f", 0.1341, 0.1419, 0.5191]], "relaxed_in": "r²SCAN", "starting_structure": "a calculated one from the Open Quantum Materials Database"}, "ground_state": {"method": "r²SCAN", "program": "our DFT code", "energy_above_hull_meV_per_atom": 83, "magnetic_order": "none"}, "notes_on_the_results": {"notes": ["Aligned by the mean electrostatic potential, HSE06's valence-band top lies 0.21 eV below r²SCAN's, and its conduction-band bottom 0.16 eV above r²SCAN's, whose gap is 1.36 eV with the supercell's settings. These values leave out spin–orbit coupling, which hardly changes the ground state's gap. Unless it is said below, a deep level stays put while those edges move, so its depth changes by that edge's shift.", "The formation energies and levels are from single points in our DFT code with r²SCAN, at the same k-point, on the structures that VASP relaxed: the perfect cell's and the defect's at a charge of 0. The elements' energies are our DFT code's too, as the chemical potentials are. The structures, the spins and the orbitals that decide which states count are VASP's. So are r²SCAN's own gap and band edges above.", "The defect is neutral at every Fermi level, with no level in the gap.", "At a charge of 0, it has 3 O at 2.20 to 2.28 Å, where Ba had 6 O at 2.64 to 3.11 Å (of which 3 O are now 2.99 to 3.76 Å away), and lies 0.4 Å off the site.", "These energies put the crystal 83 meV per atom above its competing phases of other formulas, so it is taken as level with them, which narrows the chemical potentials' range or fixes them.", "No run was made at a negative charge, since the search stops where PBEsol shows no level of the defect's own for more electrons, so such a state isn't ruled out.", "O₂ is taken as no richer than at 1000 K and 1 bar, and all else is at 0 K. No growth is in equilibrium with so unstable a crystal. Its own atoms' chemical potentials are on average 0.08 eV higher than those that are used, and one element's may be many times that, which would shift the formation energies, but not the levels.", "The remaining notes are on the crystal's structure and ground state.", "The crystal's relaxation began in space group P-1 with 12 atoms in the primitive cell, and ended within 0.03 Å of the higher symmetry of space group C2/c."]}, "run_times": {"this_property": ["Our DFT code, r²SCAN single point (12 atoms, 48 k-points): 12 s on 4 vCPUs (AMD EPYC).", "Our DFT code, r²SCAN single point (12 atoms, 168 k-points): 12 s on 16 vCPUs (AMD EPYC).", "Our DFT code, HSE06 single point with band energies (12 atoms, 75 k-points, bands at 6 k-points): 6.8 min on 16 vCPUs (AMD EPYC).", "Our DFT code, r²SCAN single point with band energies (12 atoms, 80 k-points, bands at 4 k-points): 19 s on 4 vCPUs (AMD EPYC).", "Our DFT code, r²SCAN DFPT Γ-point phonons, permittivity and Born charges with their ground state (12 atoms, 75 k-points, further k-points of its own for the field's response): 69 s on 16 vCPUs (AMD EPYC).", "Our DFT code, r²SCAN DFPT Γ-point phonons with their ground state (12 atoms, 252 k-points): 1.8 min on 16 vCPUs (AMD EPYC).", "pydefect, finite-size charge corrections, 5 runs: 2 s each on 4 vCPUs (AMD EPYC), summing to 10 s.", "Our DFT code, r²SCAN single point, 2 runs (48 atoms, 1 k-point): 37 to 43 s each on 4 vCPUs (Intel Xeon).", "Its runs, timed or not, include those on the perfect crystal, and any on an element, but not those behind its hull of competing phases."]}}